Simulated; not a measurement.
{"formula": "Pd7Zn", "space_group": "I4/mmm", "property": "plasma frequency and Fermi velocity", "method": {"name": "r²SCAN", "program": "The DFT code and BoltzTraP2 26.3.1", "known_error": "In our tests on 28 metals, its plasma frequencies missed the measured ones by 13% in the median and were mostly too high, most of all in the magnets Fe and FeSn, at 1.7 and 2.6 times the measured."}, "notes": ["BoltzTraP2 interpolated the bands from 2669 irreducible k-points. The sums over the Fermi surface are at 300 K, without spin–orbit coupling. The plasma frequency is Drude's, unscreened. All electrons are taken to have one mean free path λ, which isn't calculated. Correlations that make electrons heavier are left out."], "values": {"plasma_frequency_eV": 5.14, "rms_fermi_velocity_1e5_m_per_s": 3.6, "resistivity_times_mean_free_path_1e-16_ohm_m2": 8.73, "lowest_plasma_frequency_eV": 4.34, "highest_plasma_frequency_eV": 5.5, "resistivity_times_mean_free_path_along_best_axis_1e-16_ohm_m2": 7.65, "resistivity_times_mean_free_path_along_worst_axis_1e-16_ohm_m2": 12.1}, "structure": {"cell": {"a": 3.885, "c": 15.577}, "sites": [["Pd", "2a", 0, 0, 0], ["Pd", "4e", 0, 0, 0.2492], ["Pd", "8g", 0, 0.5, 0.1219], ["Zn", "2b", 0, 0, 0.5]], "relaxed_in": "r²SCAN", "starting_structure": "a calculated one from the Alexandria database"}, "ground_state": {"method": "r²SCAN", "program": "dft", "energy_above_hull_meV_per_atom": 6, "magnetic_order": "none"}, "notes_on_the_results": {"notes": ["The plasma frequency is 5.50 eV in the ab plane and 4.34 along c, with a root mean square of 5.14. On their own k-mesh, these sums have 1.15 states per eV and atom at the Fermi level.", "The resistivity times λ is 7.65 × 10⁻¹⁶ Ω m² in the ab plane and 12.1 along c, with a harmonic mean of 8.73."]}, "run_times": {"this_property": ["r²SCAN single point with band energies, 2 runs (8 atoms, 400 k-points): 13 s (bands at 65 k-points) and 19 s (bands at 161 k-points) on 4 vCPUs (AMD EPYC).", "r²SCAN single point with band energies, 9 runs (8 atoms, 400 k-points): from 12 s (bands at 387 k-points) to 41 s (bands at 320 k-points) on 16 vCPUs, summing to 3.1 min.", "BoltzTraP2, band interpolation and Boltzmann transport, 5 runs (8 atoms, 12 bands): from 8 s (65 irreducible k-points) to 71 s (2,669 irreducible k-points) on 4 vCPUs (AMD EPYC), summing to 2.1 min.", "Together these used 60 vCPU-minutes."]}}